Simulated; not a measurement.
{"formula": "La2FePt3Si4", "space_group": "P-4m2", "property": "plasma frequency and Fermi velocity", "method": {"name": "r²SCAN", "program": "The DFT code and BoltzTraP2 26.3.1", "known_error": "In our tests on 28 metals, its plasma frequencies missed the measured ones by 13% in the median and were mostly too high, most of all in the magnets Fe and FeSn, at 1.7 and 2.6 times the measured."}, "notes": ["BoltzTraP2 interpolated the bands from 952 irreducible k-points. The sums over the Fermi surface are at 300 K, without spin–orbit coupling. The plasma frequency is Drude's, unscreened. All electrons are taken to have one mean free path λ, which isn't calculated. Correlations that make electrons heavier are left out.", "These are the figures of the magnetic order that is given, and can change much with that order.", "The remaining notes are on the crystal's structure and ground state.", "r²SCAN puts the magnetic metals Cr, Fe and Co too low in energy beside many of their compounds, so one that has been made can seem unstable, most of all where that element is among its competing phases.", "r²SCAN can give a metal moments that are too large, or that the real one lacks, and can choose the wrong order."], "structure": {"cell": {"a": 4.256, "c": 9.971}, "sites": [["La", "2g", 0, 0.5, 0.2523], ["Fe", "1a", 0, 0, 0], ["Pt", "1b", 0.5, 0.5, 0], ["Pt", "2g", 0, 0.5, 0.6208], ["Si", "1c", 0.5, 0.5, 0.5], ["Si", "1d", 0, 0, 0.5], ["Si", "2g", 0, 0.5, 0.8734]], "relaxed_in": "r²SCAN", "starting_structure": "a calculated one from the Alexandria database"}, "values": {"plasma_frequency_eV": 2.05, "rms_fermi_velocity_1e5_m_per_s": 2.72, "resistivity_times_mean_free_path_1e-16_ohm_m2": 36.8, "lowest_plasma_frequency_eV": 1.2, "highest_plasma_frequency_eV": 2.37, "resistivity_times_mean_free_path_along_best_axis_1e-16_ohm_m2": 29.2, "resistivity_times_mean_free_path_along_worst_axis_1e-16_ohm_m2": 77.0}, "ground_state": {"method": "r²SCAN", "program": "dft", "energy_above_hull_meV_per_atom": 7, "magnetic_order": "antiferromagnetic"}, "notes_on_the_results": {"notes": ["The plasma frequency is 2.37 eV in the ab plane and 1.20 along c, with a root mean square of 2.05. On their own k-mesh, these sums have 0.39 states per eV and atom at the Fermi level.", "The resistivity times λ is 29.2 × 10⁻¹⁶ Ω m² in the ab plane and 77.0 along c, with a harmonic mean of 36.8."]}, "run_times": {"this_property": ["r²SCAN single point with band energies, 11 runs (20 atoms, 256 k-points, spin-polarised): from 42 s (bands at 30 k-points) to 4.5 min (bands at 320 k-points) on 16 vCPUs (AMD EPYC), summing to 27 min.", "BoltzTraP2, band interpolation and Boltzmann transport, 5 runs (20 atoms, 16 bands): from 3 s (30 irreducible k-points) to 14 s (952 irreducible k-points) on 4 vCPUs (AMD EPYC), summing to 31 s.", "Together these used 7.2 vCPU-hours."]}}